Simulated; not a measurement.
{"formula": "Ag2PuI6", "space_group": "R3", "property": "Bader charges", "method": {"name": "r²SCAN+rVV10, with Bader's analysis of the density", "program": "our DFT code", "known_error": "In our tests on over 100 crystals, our DFT code's and VASP's mean charges of an element differed by 0.01 e in the median, and by about 0.3 e at most, in perchlorates, where our DFT code's match a calculation with all the electrons."}, "notes": ["A Bader charge is not an oxidation state: in a salt it's usually smaller, and in an alloy it also counts how the atoms share the space.", "Our own script averages the atoms' charges, and gives any maximum of the density on a bond between two like atoms of a non-metal or metalloid to those atoms.", "The values leave out spin–orbit coupling.", "The remaining notes are on the crystal's structure and ground state.", "A partly filled 5f shell has several states in r²SCAN, and a calculation can end in one that is up to 0.1 eV per atom above the lowest, with another gap and another ranking of the magnetic orders.", "r²SCAN puts the filled 5f levels of plutonium too high and the empty ones too low, so the real gap may be much wider than r²SCAN's, as it was by 1.5 to 2 eV in our tests of three dioxides.", "The ground state's two gaps alone don't show whether spin–orbit coupling has inverted the bands.", "r²SCAN+rVV10 can choose the wrong magnetic order, or give one to a crystal that really has none."], "caution": "The crystal's structure or ground state is in some doubt; see the notes after the results.", "values": {"mean_charges_e": {"Ag": 0.4, "Pu": 1.8, "I": -0.43}, "mean_basin_volumes_Å3": {"Ag": 20.3, "Pu": 20.9, "I": 43.5}}, "structure": {"cell": {"a": 7.278, "c": 21.108}, "sites": [["Ag", "3a", 0, 0, 0], ["Ag", "3a", 0, 0, 0.1635], ["Pu", "3a", 0, 0, 0.333], ["I", "9b", -0.006, 0.6541, 0.0843], ["I", "9b", -0.0021, 0.3368, 0.915]], "relaxed_in": "r²SCAN+rVV10", "starting_structure": "a calculated one from the Alexandria database"}, "ground_state": {"method": "r²SCAN+rVV10", "program": "our DFT code", "energy_above_hull_meV_per_atom": 19, "magnetic_order": "ferromagnetic", "kind_of_order_is_decided_in_this_method": false}, "notes_on_the_results": {"notes": ["The remaining notes are on the crystal's structure and ground state.", "The crystal's relaxation moved far from the starting structure.", "The crystal's strongest bonds, judged by their lengths, formed layers before its relaxation, and now form a three-dimensional network.", "The ground state's moments on plutonium are the spins alone, without the orbital moments that spin–orbit coupling brings. The real moments on plutonium, and their order, may be quite different, or they may vanish.", "The magnetic order is undecided, since the lowest states are too close to rank with confidence."]}, "run_times": {"this_property": ["Our DFT code, r²SCAN+rVV10 single point with Bader charges (9 atoms, 400 k-points, spin-polarised): 3.4 min on 16 vCPUs (Intel Xeon)."]}}